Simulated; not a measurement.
{"formula": "YNi3Si3", "space_group": "I4/mmm", "property": "orbital make-up of the electronic states", "method": {"name": "r²SCAN, with Löwdin's projections of the states", "program": "our DFT code", "known_error": "In our tests on 61 crystals, our DFT code and VASP agreed within 0.05 eV on a centre and 1 point on a share nine times in ten, but another choice of orbitals often changes a share by 10 to 60% of itself, and typically moves a centre by 0.1 eV, or by 0.3 for an early metal's d and 0.7 for a metal's p."}, "notes": ["Our DFT code projects the states on free atoms' orbitals, made orthogonal by Löwdin's method, and our own script averages over energy, so counts and shares are approximate.", "A shell's centre is the mean energy of the middle 80% of its filled states, over all its element's atoms, and its marks are the means around their 10% and 90% points. Its count includes its share of the bonds, so a formally empty shell has one too.", "Energies are from the Fermi level, and states are counted down to −12 eV, or −17 for Y 4d and Si 3p. A shell may have gaps between its marks, so its centre is a mean and needn't be a level. Weight in a distant band can pull a mark far out, and the centre too.", "Densities of states are of both spins, and are converged to about 5%, except beside narrow peaks and in dips. Those at the Fermi level are averaged over about 0.1 eV, so beside a steep edge they take in its tail.", "The rest of the states lies in shells that aren't named, such as most elements' outer s, or in no orbital, as between the atoms. Most metals' empty p shells aren't projected on, so their neighbours' counts and shares take in part of that weight.", "The d shell of Y is wide enough to take in part of the neighbours' states, so its weight in the filled states and at the Fermi level can be too high."], "values": {"filled_shells": {"Y 4d": {"electrons_per_atom": 2.3, "centre_eV": -2.96, "lower_mark_eV": -8.0, "upper_mark_eV": -0.5}, "Ni 3d": {"electrons_per_atom": 8.9, "centre_eV": -2.71, "lower_mark_eV": -4.5, "upper_mark_eV": -1.3}, "Si 3p": {"electrons_per_atom": 3.0, "centre_eV": -4.39, "lower_mark_eV": -8.7, "upper_mark_eV": -1.1}}, "states_at_the_fermi_level_per_eV_per_atom": 0.36, "mean_states_per_eV_per_atom_in_ranges_from_the_fermi_level": {"−1.5 to 0 eV": 0.53, "−0.3 to 0 eV": 0.37, "0 to 0.3 eV": 0.34, "0 to 1.5 eV": 0.28}, "shares_at_the_fermi_level_percent": {"Ni 3d": 42, "Si 3p": 29, "Y 4d": 17, "the rest": 13}, "states_at_the_fermi_level_per_eV_per_atom_of_its_element": {"Y 4d": 0.42, "Ni 3d": 0.36, "Si 3p": 0.24}}, "structure": {"cell": {"a": 3.946, "c": 24.386}, "sites": [["Y", "4e", 0, 0, 0.1531], ["Ni", "4e", 0, 0, 0.2983], ["Ni", "8g", 0, 0.5, 0.0529], ["Si", "2a", 0, 0, 0], ["Si", "2b", 0, 0, 0.5], ["Si", "4d", 0, 0.5, 0.25], ["Si", "4e", 0, 0, 0.3918]], "relaxed_in": "r²SCAN", "starting_structure": "a calculated one, made by putting other elements into a structure from the Materials Project or the Crystallography Open Database and relaxing it with the learned potential PET-OMat"}, "ground_state": {"method": "r²SCAN", "program": "our DFT code", "energy_above_hull_meV_per_atom": 3, "magnetic_order": "none"}, "notes_on_the_results": {"notes": ["Within 1.5 eV of the Fermi level the density of states, per eV and atom and averaged over about 0.1 eV, is highest (0.74) at −0.85 eV. Within 1.5 eV of the Fermi level it is lowest (0.20) at the upper end of that range.", "The remaining notes are on the crystal's structure and ground state.", "By learned potentials' estimate, a mixture with YNi₆Si₆ (from OQMD, space group P-4b2), which is large and not calculated here, lies about 6 meV per atom below the lowest calculated mixture of competing phases. That is too little for an estimate to count, so the energy above the hull may be too low. The estimate rests on a structure that a learned potential relaxed, and DFT didn't."]}, "run_times": {"this_property": ["Our DFT code, r²SCAN single point with density of states (14 atoms, 9×9×9 k-mesh, 17×17×17 k-mesh for the density of states): 42 s on 16 vCPUs (AMD EPYC)."]}}